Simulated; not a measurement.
{"conductor": "W (bcc)", "boundary": "Σ19 (116)[1-10] symmetric tilt boundary", "disorientation_deg": 26.5, "guest": "B", "series": ["The resistance that guests add to the Σ19 (116)[1-10] symmetric tilt boundary of W (bcc)", "The resistance that B adds to conductors' grain boundaries"], "method": "Landauer transmission at zero bias between two semi-infinite perfect crystals, from plane-wave PAW DFT in our DFT code, in r²SCAN, PBEsol, LAK (the meta-GGA of Lebeda, Aschebrock and Kümmel) and PBEsol+SOC (with spin–orbit coupling), all on one structure. The junction's potential comes from a slab of 96 atoms, with about 15 Å or more of each crystal, k-points that span 38 Å or more, a Gaussian smearing of 0.1 eV and no search for lower electronic states. Each crystal's potential comes from a bulk run of its own. The plane waves fade out smoothly around 330 eV in r²SCAN, 330 eV in PBEsol, 570 eV in LAK and 330 eV in PBEsol+SOC. The conductance per area, G, is averaged over the electrons' energies at 300 K, with the atoms at rest, and is summed over 901 inequivalent k-points in r²SCAN, which the program refined. With G₁ and G₂ the perfect crystals' ballistic conductances, the specific resistance is 1/G − (1/G₁ + 1/G₂)/2, a formula that takes the arriving electrons' directions to be randomised. 1 fΩ m² is 10⁻¹⁵ Ω m². Those sizes and methods are of the cell with 3.23 guests per nm². The clean boundary has the same cutoffs, in its own repeat.", "structure_found_by": "The clean boundary is flat, ordered and at 0 K. 2,143 trials on interatomic potentials, ranked by the learned potential PET-MAD, proposed its forms. r²SCAN relaxed the best in a periodic bicrystal, whose boundaries are about 13 Å apart, and this is the lowest that ended soundly, or the simplest that ties with it. It was then set between two perfect crystals at r²SCAN's lattice, which were held at the offset of that bicrystal's grains, and r²SCAN relaxed the 19 Å between them again, in a slab with about 7 Å or more of each. At 1.62 guests per nm², a learned potential proposed the guest's sites, r²SCAN relaxed 6 of them, and the lowest sound one was taken. Each denser cell starts from that site in a smaller repeat, with no new search, so it needn't be the lowest form at its coverage, and whether it would form wasn't calculated. Every cell was relaxed as a bicrystal with guests at one of its two boundaries, whose grains could part and slide, and then between perfect crystals as the clean one was. The guests are an ordered array, and not a random one. The dilute guest had no moment over 0.1 μB, so no cell has spin.", "tests": "On 15 ordered grain boundaries in 11 conductors, 25 Å of each crystal in the slab changed the resistance by at most 0.5%. Relaxing a region about 10 Å thicker around each of those boundaries changed its resistance by at most 2%. As a second code, SIESTA with TBtrans repeated 200 of our smaller ordered boundaries in PBEsol, on the same structures and by the same formula. Of those, 95 had a guest, and 183 were drawn at random. It gave no result on 2 more. Our DFT code's whole resistance differed from SIESTA's by a median 1.3%, and by at most 20%. In seven null tests, in which the guest was the host's own atom in a shaken supercell, the resistance came within 1.5% of the clean boundary's, and our margin for a real change is twice that. Without the refined run, what the guests add in the main method moved by a median 0.2% of the clean boundary's resistance, and by at most 3%, in 51 cells of 19 cases. A null test at copper's coherent twin was then 3.6% off, so without that run the margin is 7% at a boundary that reflects under a tenth.", "lab_check": "We found no usable measurement of what a known amount of an impurity adds to a boundary's resistance. On elemental metals' clean boundaries this method missed its lab check, as in earlier studies, since real polycrystals resisted up to several times as much.", "the_dilute_site": {"about": "In r²SCAN, PBEsol and RPBE, on r²SCAN's structures, scaled to each method's lattice, at a fixed length and at 0 K. A negative energy favours the boundary over the guest's lowest site in the bulk. In 20 tests, twice the area moved such an energy by about 0.04 eV on average (3 to 6% of the mean size), and by 0.2 eV at most. The lab check above isn't of these energies.", "sort": "an added atom", "distance_from_the_boundary's_plane_A": 0.51, "segregation_energy_eV": {"r²SCAN": -4.09, "PBEsol": -4.0, "RPBE": -3.7}}, "by_coverage": [{"guests_per_nm2": 1.62, "guests'_spacing_along_their_rows_and_between_those_A": [8.2, 7.5], "doubts": ["Some of these results are doubtful; see the notes after them."], "results": {"r²SCAN": {"specific_resistance_fOhm_m2": 1.15, "conductance_per_fOhm_m2": 0.4372, "perfect_crystal's_ballistic_conductance_per_fOhm_m2": 0.878, "percent_of_channels_reflected": 50.2, "program's_estimate_of_the_k_sum's_error_in_the_conductance_percent": 0.6}, "PBEsol": {"specific_resistance_fOhm_m2": 1.08, "conductance_per_fOhm_m2": 0.4722, "perfect_crystal's_ballistic_conductance_per_fOhm_m2": 0.96, "percent_of_channels_reflected": 50.8, "program's_estimate_of_the_k_sum's_error_in_the_conductance_percent": 0.7}, "LAK": {"specific_resistance_fOhm_m2": 1.27, "conductance_per_fOhm_m2": 0.3907, "perfect_crystal's_ballistic_conductance_per_fOhm_m2": 0.775, "percent_of_channels_reflected": 49.6, "program's_estimate_of_the_k_sum's_error_in_the_conductance_percent": 0.6}, "PBEsol+SOC": {"specific_resistance_fOhm_m2": 1.32, "conductance_per_fOhm_m2": 0.393, "perfect_crystal's_ballistic_conductance_per_fOhm_m2": 0.813, "percent_of_channels_reflected": 51.7, "program's_estimate_of_the_k_sum's_error_in_the_conductance_percent": 0.8}}, "clean_boundary's_specific_resistance_fOhm_m2": {"r²SCAN": 1.3, "PBEsol": 1.18, "LAK": 1.57, "PBEsol+SOC": 1.42}, "added_resistance_fOhm_m2": {"r²SCAN": -0.15, "PBEsol": -0.11, "LAK": -0.3, "PBEsol+SOC": -0.1}, "added_as_percent_of_the_clean": {"r²SCAN": -12, "PBEsol": -9, "LAK": -19, "PBEsol+SOC": -7}, "agreement": "All 4 methods with a value have it lower the resistance, by 7% to 19%.", "in_r²SCAN": {"guest's_neighbours_within_1.25_times_its_shortest_bonds_A": {"W": [2.29, 2.3, 2.32, 2.32, 2.37, 2.38, 2.38]}, "widening_over_the_clean_boundary_A": 0.03, "grains'_slide_from_the_start_A": 0.06, "largest_change_in_a_distance_under_3.5_A_from_the_start_A": 0.02, "guest's_Bader_charge_e": -1.15}, "notes_on_the_results": {"doubts": ["The methods differ by more than twofold on what the guest adds, so its size is unsettled.", "In r²SCAN and PBEsol and LAK and PBEsol+SOC this cell or the clean one lacks the second, refined self-consistent run, so their difference is less sure.", "In the transmission's longer slab r²SCAN leaves a force of 0.11 eV/Å on a relaxed atom."]}}, {"guests_per_nm2": 3.23, "guests'_spacing_along_their_rows_and_between_those_A": [4.5, 6.9], "doubts": ["Some of these results are doubtful; see the notes after them."], "results": {"r²SCAN": {"specific_resistance_fOhm_m2": 1.23, "conductance_per_fOhm_m2": 0.4222, "perfect_crystal's_ballistic_conductance_per_fOhm_m2": 0.878, "percent_of_channels_reflected": 51.9, "program's_estimate_of_the_k_sum's_error_in_the_conductance_percent": 1.0}, "PBEsol": {"specific_resistance_fOhm_m2": 1.16, "conductance_per_fOhm_m2": 0.4538, "perfect_crystal's_ballistic_conductance_per_fOhm_m2": 0.959, "percent_of_channels_reflected": 52.7, "program's_estimate_of_the_k_sum's_error_in_the_conductance_percent": 0.9}, "LAK": {"specific_resistance_fOhm_m2": 1.31, "conductance_per_fOhm_m2": 0.3843, "perfect_crystal's_ballistic_conductance_per_fOhm_m2": 0.774, "percent_of_channels_reflected": 50.3, "program's_estimate_of_the_k_sum's_error_in_the_conductance_percent": 0.9}, "PBEsol+SOC": {"specific_resistance_fOhm_m2": 1.41, "conductance_per_fOhm_m2": 0.3785, "perfect_crystal's_ballistic_conductance_per_fOhm_m2": 0.813, "percent_of_channels_reflected": 53.4, "program's_estimate_of_the_k_sum's_error_in_the_conductance_percent": 0.8}}, "clean_boundary's_specific_resistance_fOhm_m2": {"r²SCAN": 1.3, "PBEsol": 1.18, "LAK": 1.57, "PBEsol+SOC": 1.42}, "added_resistance_fOhm_m2": {"r²SCAN": -0.07, "PBEsol": -0.02, "LAK": -0.26, "PBEsol+SOC": -0.01}, "added_as_percent_of_the_clean": {"r²SCAN": -6, "PBEsol": -2, "LAK": -17, "PBEsol+SOC": -1}, "agreement": "The change is within our margin of 3% in some of the methods.", "in_r²SCAN": {"guest's_neighbours_within_1.25_times_its_shortest_bonds_A": {"W": [2.3, 2.31, 2.31, 2.31, 2.38, 2.38, 2.38]}, "widening_over_the_clean_boundary_A": 0.06, "grains'_slide_from_the_start_A": 0.1, "largest_change_in_a_distance_under_3.5_A_from_the_start_A": 0.12, "guest's_Bader_charge_e": -1.19}, "notes_on_the_results": {"doubts": ["The methods differ by more than twofold on what the guest adds, so its size is unsettled.", "In r²SCAN and PBEsol and LAK and PBEsol+SOC this cell or the clean one lacks the second, refined self-consistent run, so their difference is less sure.", "In the transmission's longer slab r²SCAN leaves a force of 0.11 eV/Å on a relaxed atom."]}}], "the_boundary": {"about": "In r²SCAN, for the clean boundary in the periodic bicrystal. A bond joins atoms within 3.83 Å. An atom is disturbed if its neighbours lie, as a root mean square, over a tenth of the shortest bond from their places in either grain.", "lattice_constants_A": [3.169, 3.169, 3.169], "energy_J_m2": 2.741, "excess_volume_A3_per_A2": 0.34, "repeat's_area_A2": 31.0, "the_boundary's_plane_is": "no mirror or glide plane", "disturbed_atoms_per_nm2": 32.3, "net_bonds_missing_per_nm2": 12.9, "shortest_distances_A": {"bicrystal": {"W–W": 2.58}, "bulk": {"W–W": 2.74}}}, "structure_at_3.23_guests_per_nm2": {"guest's_place_among_the_atoms_between_counted_from_0": 17, "repeat_in_the_plane_A": [[4.4816, 0.0, 0.0], [0.0, 6.9066, 0.0]], "lower_crystal": {"fills_the_heights_below_A": 3.518, "vectors_A": [[-4.4816, 0.0, 0.0], [0.0, -6.9066, 0.0], [2.2408, 2.181, 0.5141]], "atoms_A": [["W", 1.121, 1.129, 6.345]]}, "atoms_between_A": [["W", 3.362, 4.042, 3.774], ["W", 1.121, 6.221, 4.285], ["W", 3.362, 1.491, 4.802], ["W", 1.121, 3.679, 5.312], ["W", 3.362, 5.859, 5.831], ["W", 1.121, 1.133, 6.345], ["W", 3.362, 3.32, 6.854], ["W", 1.121, 5.495, 7.379], ["W", 3.362, 0.766, 7.888], ["W", 1.121, 2.962, 8.379], ["W", 3.362, 5.135, 8.934], ["W", 1.121, 0.397, 9.426], ["W", 3.362, 2.621, 9.89], ["W", 1.121, 4.801, 10.479], ["W", 3.362, 6.884, 10.982], ["W", 1.121, 2.257, 11.346], ["W", 3.362, 4.445, 12.227], ["B", 1.121, 4.21, 12.715], ["W", 3.361, 1.836, 12.745], ["W", 1.121, 6.59, 12.751], ["W", 1.12, 2.276, 14.106], ["W", 3.361, 6.845, 14.427], ["W", 1.12, 4.795, 14.935], ["W", 3.361, 2.611, 15.539], ["W", 1.12, 0.376, 16.004], ["W", 3.361, 5.126, 16.494], ["W", 1.12, 2.961, 17.059], ["W", 3.361, 0.766, 17.532], ["W", 1.12, 5.502, 18.059], ["W", 3.361, 3.319, 18.572], ["W", 1.12, 1.138, 19.085], ["W", 3.361, 5.856, 19.589], ["W", 1.12, 3.681, 20.119], ["W", 3.361, 1.495, 20.622], ["W", 1.12, 6.226, 21.138], ["W", 3.361, 4.044, 21.65], ["W", 1.12, 1.864, 22.172], ["W", 3.361, 6.59, 22.681]], "upper_crystal": {"fills_the_heights_above_A": 22.937, "vectors_A": [[4.4816, 0.0, 0.0], [0.0, 6.9066, 0.0], [-2.2408, -2.181, 0.5141]], "atoms_A": [["W", 3.361, 5.861, 19.595]]}}, "run_times": ["r²SCAN relaxation between two leads, in our DFT code (65 atoms): 14 s on one H200.", "r²SCAN relaxation of a bicrystal and its third vector, in our DFT code, 2 runs (100 to 101 atoms): 43 to 107 s each on 32 vCPUs (AMD EPYC).", "r²SCAN relaxation between two leads, in our DFT code, 2 runs (66 to 131 atoms): 155 to 158 s each on 32 vCPUs (AMD EPYC).", "r²SCAN transmission in our DFT code, 3 runs (95 to 191 atoms): 68 to 190 s each on one H100.", "PBEsol transmission in our DFT code, 3 runs (95 to 191 atoms): 58 to 171 s each on one H100.", "LAK transmission in our DFT code, 2 runs (96 to 191 atoms): 141 to 244 s each on one H100.", "PBEsol+SOC transmission in our DFT code, 3 runs (95 to 191 atoms): 290 to 907 s each on one H100.", "LAK transmission in our DFT code (95 atoms): 3,139 s on 32 vCPUs (Intel Xeon).", "r²SCAN relaxation of a bicrystal and its third vector, in our DFT code, 2 runs (50 to 51 atoms): 98 s each on 16 vCPUs (Intel Xeon)."]}